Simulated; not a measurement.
{"formula": "CsYCdSe3", "space_group": "Cmcm", "property": "relaxed structure and ground state", "method": {"name": "r²SCAN+D4", "program": "dft", "in_general": "The crystal is relaxed with density functional theory in a plane-wave PAW code, using r²SCAN+D4, with spin. That is r²SCAN, a meta-GGA functional, with the D4 correction for dispersion forces. DFT starts from a learned potential's guess (PET-MAD or PET-OMat) where that lies near the starting structure, and from the starting structure too where the guess goes far. A few collinear magnetic orders are tried wherever a moment survives, and the relaxation keeps the starting symmetry unless such an order lowers it. All this is at 0 K, for perfectly ordered crystals, without zero-point energy, spin–orbit coupling or a Hubbard U. D4 adds an attraction between pairs of atoms, whose strength goes by their elements, their numbers of neighbours and their estimated charges, and a term for triples. For many elements the pairs' strength can change abruptly with the number of neighbours, which put steps of up to 40 meV per atom in the energies of their measured crystals as we scaled the cells. Such steps turned up with Be, Na, Mg, K, Ca, Cr, Mn, Fe, Co, Ni, Rb, Sr, Tc, Ru, Pd, In, Sn, Cs, Ba, Eu, Re, Os, Tl and Pb, though seldom with some of them. Smaller ones, of up to about 7 meV per atom, also turned up with some of the other elements, most often Mo and W."}, "notes": ["The dispersion term of r²SCAN+D4 can change abruptly with an atom's number of neighbours. As we scaled measured crystals' cells, this put steps of up to 5 meV per atom in the energies of some with Cs. We didn't check this crystal or its elements' references for such a step. One could make its cell and energy wrong."], "structure": {"cell": {"a": 4.26, "b": 15.969, "c": 11.125}, "sites": [["Cs", "4c", 0, 0.2571, 0.25], ["Y", "4a", 0, 0, 0], ["Cd", "4c", 0, 0.5421, 0.25], ["Se", "4c", 0, 0.9409, 0.25], ["Se", "8f", 0, 0.3804, 0.545]], "relaxed_in": "r²SCAN+D4", "starting_structure": "a measured one from the Crystallography Open Database", "before_relaxation": {"space_group": "Cmcm", "cell": {"a": 4.239, "b": 15.819, "c": 11.064}, "sites": [["Cs", "4c", 0, 0.2576, 0.25], ["Y", "4a", 0, 0, 0], ["Cd", "4c", 0, 0.5423, 0.25], ["Se", "4c", 0, 0.9408, 0.25], ["Se", "8f", 0, 0.3796, 0.5451]]}}, "values": {"volume_Å3_per_atom": 31.54, "density_g_per_cm3": 5.01, "formation_energy_eV_per_atom": -1.604, "band_gap_eV": 2.71, "least_direct_gap_eV": 2.71, "magnetic_order": "none"}, "measured": ["Measured at 153 K: a = 4.239 Å, b = 15.819 Å and c = 11.064 Å (Mitchell et al., Inorganic Chemistry, 2003; COD 4313788). The relaxed volume is 2.0% larger. In the measured cell, the relaxed fractional coordinates put every atom within 0.02 Å of its measured place."], "notes_on_the_results": {"notes": ["Relaxed CsYCdSe₃: space group Cmcm, 12 atoms in the primitive cell, 31.54 Å³ per atom, 5.01 g/cm³", "Neighbours: Cs has 8 Se (2 at 3.63, 4 at 3.82 and 2 at 3.83 Å). Y has 6 Se (4 at 2.90 and 2 at 2.94 Å) [YSe₆ octahedron, angles 86 to 94°]. Cd has 4 Se (2 at 2.59 and 2 at 2.67 Å) [CdSe₄ tetrahedron, angles 106 to 123°]. Se1 has 2 Cd at 2.67 Å, 2 Y at 2.94 Å and 2 Cs at 3.63 Å. Se2 has 1 Cd at 2.59 Å, 2 Y at 2.90 Å and 3 Cs (2 at 3.82 and 1 at 3.83 Å). The shortest Y–Cd distance is 3.57 Å.", "Formation energy: −1.604 eV per atom, from bcc Cs (space group Im-3m), hcp Y (space group P6_3/mmc, ferromagnetic in r²SCAN+D4, unlike the real metal; the moments lower it by about 40 meV per atom), hcp Cd (space group P6_3/mmc) and trigonal Se (space group P3_121).", "Magnetism: no moments survive from a start with parallel spins.", "Band gap (r²SCAN+D4): 2.71 eV, direct, at Γ."]}, "run_times": {"this_calculation": ["r²SCAN+D4 single point, 2 runs (12 atoms): 16 s (24 k-points, spin-polarised) and 29 s (120 k-points) on 4 vCPUs (AMD EPYC).", "r²SCAN+D4 relaxation (12 atoms, 24 k-points, 5 steps): 15 s on 4 vCPUs (AMD EPYC).", "r²SCAN+D4 single point with band energies (12 atoms, 24 k-points, bands at 49 k-points): 33 s on 16 vCPUs (Intel Xeon).", "r²SCAN+D4 single point with band energies (12 atoms, 24 k-points, bands at 8 k-points): 15 s on 4 vCPUs (AMD EPYC).", "Together these used 14 vCPU-minutes."]}}